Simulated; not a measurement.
{"formula": "InBF4", "space_group": "Pnma", "property": "lattice thermal conductivity", "of": {"temperature_K": 300}, "method": {"name": "the phonons' Boltzmann equation with three-phonon, four-phonon and isotope scattering, and wave-like tunnelling between branches, on forces from r²SCAN", "program": "The DFT code, phono3py 4.13 and FourPhonon 1.3, with our own scripts for the force constants", "known_error": "In our tests near 300 K, some in PBEsol, crystals that were too anharmonic for this method or had imaginary modes came out at 0.3 to 4 times the measured value."}, "notes": ["An element's sites are numbered in the order in which the structure lists them.", "Wavevectors q are in the reciprocal axes of the conventional cell.", "The remaining notes are on the crystal's structure and ground state.", "The gap of a halide in r²SCAN is typically 25 to 35% too narrow, by our tests."], "caution": "Some of these results are doubtful; see the notes after them.", "structure": {"cell": {"a": 9.054, "b": 5.606, "c": 7.282}, "sites": [["In", "4c", 0.184, 0.25, 0.1697], ["B", "4c", 0.0694, 0.25, 0.6844], ["F", "4c", 0.1858, 0.25, 0.557], ["F", "4c", 0.4333, 0.25, 0.9038], ["F", "8d", 0.0821, 0.0458, 0.7967]], "relaxed_in": "r²SCAN", "starting_structure": "a measured one from the Crystallography Open Database"}, "values": {"conductivity_W_per_m_K": null}, "ground_state": {"method": "r²SCAN", "program": "dft", "energy_above_hull_meV_per_atom": 0, "magnetic_order": "none"}, "notes_on_the_results": {"notes": ["The conductivity isn't settled, since at 300 K the calculated widths of its phonons are on average 70.1% of their frequencies, counting none as over 100%, and we trust this perturbation theory only up to 8%. Without four-phonon scattering, whose calculated rates are unsure once they are so high, the mean width would be 31.3%. The fitted force constants give no imaginary phonon.", "The solution itself came to 1.96 W/(m K), as a mean over directions. That and the figures below may be far off, and count as no values. In our tests, crystals that were too anharmonic mostly came out at 0.4 to 0.9 times their measured conductivities, but CuI at 4 times. The force constants were fitted to the forces in 58 randomly displaced supercells, with Born charges found by perturbation theory with r²SCAN.", "By direction, the solution came to 2.24 W/(m K) along a, 1.76 along b and 1.89 along c.", "The heat capacity is 1.98 MJ/(m³ K). In displacements as large as classical thermal motion's, the cubic forces are 15% of the harmonic ones. The strongest bonds set that figure, which says little of a loosely held atom. Over all the modes, most of which carry little heat, the phonons' widths are on average 70.1% of their frequencies, and would be 31.3% without four-phonon scattering. Four-phonon collisions make 85% of the scattering of those that carry the heat.", "Half of the heat is carried by phonons below 118 cm⁻¹, and nine tenths below 508, in a spectrum that reaches 1144 and whose widest gap runs from 523 to 759. Half is carried by free paths of over 0.18 nm, in modes that hold 4.7% of the heat capacity. Half is carried by phonons that are faster than 0.75 km/s, and half by those that live longer than 0.31 ps. These medians follow whichever modes still carry the heat, so more scattering can raise them.", "By frequency, in steps of 100 cm⁻¹ from zero, the shares of the heat are 42, 11, 0, 35, 0 and 8%, with 4% above 600. By branch, counted from the lowest at each wavevector, the first 6 carry 12, 11, 4, 1, 1 and 1%, and the other 66 together 70%.", "These are the 8 modes with the largest shares of the heat on this mesh of 245 wavevectors, each with its number of equivalent wavevectors, its frequency, speed and lifetime, and their joint share: branch 1 at q = (1/5, 1/7, 0), ×4, 7 cm⁻¹, 1.3 km/s, 0.79 ps, 3.0%; branch 2 at q = (1/5, 0, 0), ×2, 10 cm⁻¹, 1.2 km/s, 1.4 ps, 2.5%; branch 1 at q = (1/5, 1/7, 1/7), ×8, 10 cm⁻¹, 1.1 km/s, 0.31 ps, 1.5%; branch 2 at q = (1/5, 1/7, 1/7), ×8, 18 cm⁻¹, 1.4 km/s, 0.19 ps, 1.5%; branch 2 at q = (1/5, 0, 1/7), ×4, 15 cm⁻¹, 1.4 km/s, 0.31 ps, 1.2%; branch 1 at q = (2/5, 1/7, 0), ×4, 14 cm⁻¹, 1.4 km/s, 0.35 ps, 1.1%; branch 1 at q = (2/5, 1/7, 1/7), ×8, 15 cm⁻¹, 1.2 km/s, 0.23 ps, 1.1%; branch 2 at q = (0, 1/7, 1/7), ×4, 14 cm⁻¹, 1.4 km/s, 0.24 ps, 1.0%. The modes nearest Γ also stand for the longer waves that the mesh misses, so their shares, and those of the lowest frequencies, depend on the mesh. The four-phonon rates are sampled at random, so the lifetime and share of a mode that is scattered mostly that way can be far off.", "It would be 128% higher without four-phonon scattering, the same with one isotope of each element, and the same by relaxation times, which treat every collision as resisting the flow. Tunnelling between modes gives 99% of it, or 2.0 W/(m K), which is left out of the shares of the heat above. In grains of 100 nm, whose walls scatter every phonon, it is 1.96 W/(m K), or 100% as much. Of the heat in those grains, tunnelling aside, half is carried below 118 cm⁻¹ and nine tenths below 509, and the lowest three branches carry 27%. With the bulk crystal's tunnelling, the conductivity within such a grain is 2.24 W/(m K) along a, 1.76 along b and 1.89 along c. Tunnelling isn't calculated again for the mean values without four-phonon scattering, with one isotope of each element and in grains, but is held at 2.0 W/(m K).", "By the fitted force constants, the lowest optical mode at Γ is 25 cm⁻¹, moving the atoms mostly along c, with 87% of its kinetic energy on In and 12% on F; and the lowest mode of the waves that double the cell, at q = (0, 0, 1/2), is 10 cm⁻¹, moving the atoms mostly along b, with 54% of its kinetic energy on F (23% on F2 and 21% on F3) and 40% on In. Under 40 cm⁻¹ the fit can be off by tens of cm⁻¹, and can hide a weak instability.", "At 300 K its phonons are strongly damped. Heat then also shifts their frequencies, which is left out, and can change the value by a third or more. The widths and the four-phonon share may be too high, and the conductivity too low, since the crystal has stiff bonds, with phonons up to 1144 cm⁻¹, and where such bonds swing, as in a molecular ion, this method can overstate four-phonon scattering.", "A separate calculation of its harmonic spectrum, by frozen waves, found no imaginary mode at its own wavevectors."]}, "run_times": {"this_property": ["Drawing of randomly displaced supercells: 2 s on 4 vCPUs (AMD EPYC).", "r²SCAN single point, 62 runs: from 6 s (72 atoms, 4 k-points) to 29 s (96 atoms, 4 k-points) on 16 vCPUs, summing to 14 min.", "r²SCAN DFPT permittivity and Born charges with their ground state (24 atoms, 24 k-points, further k-points of its own for the field's response): 18 s on 16 vCPUs (AMD EPYC).", "phono3py and FourPhonon, phonon Boltzmann transport with three-phonon scattering and randomly sampled four-phonon processes, after a fit of force constants to given forces (24 atoms, 245 three-phonon q-points): 5.7 min on 16 vCPUs (AMD EPYC).", "Together these used 5.3 vCPU-hours."]}}